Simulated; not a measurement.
{"formula": "InRhF6", "space_group": "C2/m", "property": "lattice thermal conductivity", "of": {"temperature_K": 600}, "method": {"name": "the phonons' Boltzmann equation with three-phonon, four-phonon and isotope scattering, and wave-like tunnelling between branches, on forces from r²SCAN+rVV10", "program": "The DFT code, phono3py 4.13 and FourPhonon 1.3, with our own scripts for the force constants", "known_error": "In our tests near 300 K, some in PBEsol, crystals that were too anharmonic for this method or had imaginary modes came out at 0.3 to 4 times the measured value."}, "notes": ["The crystal is taken as perfectly ordered, and any mixing of its elements on one kind of site, as in a solid solution, would usually lower the conductivity, and greatly if their masses differ widely.", "An element's sites are numbered in the order in which the structure lists them.", "Wavevectors q are in the reciprocal axes of the conventional cell. After ≡ comes the shortest equivalent one.", "The remaining notes are on the crystal's structure and ground state.", "In our tests on compounds of Rh, Ir, Pd, Pt or Au with oxygen or a halogen, the gap in r²SCAN+rVV10 was typically 30 to 50% narrower than HSE06's, which may itself be too wide."], "caution": "Some of these results are doubtful; see the notes after them.", "structure": {"cell": {"a": 5.138, "b": 8.075, "c": 5.105, "beta": 102.98}, "sites": [["In", "2a", 0, 0, 0], ["Rh", "2d", 0, 0.5, 0.5], ["F", "4i", 0.2292, 0, 0.718], ["F", "8j", 0.2223, 0.3422, 0.7536]], "relaxed_in": "r²SCAN+rVV10", "starting_structure": "a calculated one from the Alexandria database"}, "values": {"conductivity_W_per_m_K": null}, "ground_state": {"method": "r²SCAN+rVV10", "program": "dft", "energy_above_hull_meV_per_atom": 79, "magnetic_order": "none"}, "notes_on_the_results": {"notes": ["The conductivity isn't settled, since at 600 K the calculated widths of its phonons are on average 14.9% of their frequencies, and we trust this perturbation theory only up to 8%. Without four-phonon scattering, whose calculated rates are unsure once they are so high, the mean width would be 7.6%. The fitted force constants give no imaginary phonon.", "Much of the heat would pass by tunnelling between modes, which this method overestimates in a crystal of weakly bound layers, chains or molecules. The solution itself came to 1.39 W/(m K), as a mean over directions. That and the figures below may be far off, and count as no values. In our tests, crystals that were too anharmonic mostly came out at 0.4 to 0.9 times their measured conductivities, but CuI at 4 times. The force constants were fitted to the forces in 178 randomly displaced supercells, with Born charges found by perturbation theory with r²SCAN.", "By direction, the solution came to 1.80 W/(m K) along a, 0.64 along b and 1.66 along c, and its principal values are 0.64, 1.59 and 1.92. The lowest lies along b. The lowest isn't settled, since much of it is tunnelling between modes, which this method overestimates across weakly bound layers or chains.", "The heat capacity is 3.04 MJ/(m³ K). In displacements as large as classical thermal motion's, the cubic forces are 26% of the harmonic ones. The strongest bonds set that figure, which says little of a loosely held atom. Over all the modes, most of which carry little heat, the phonons' widths are on average 14.9% of their frequencies, and would be 7.6% without four-phonon scattering. Four-phonon collisions make 42% of the scattering of those that carry the heat.", "Half of the heat is carried by phonons below 72 cm⁻¹, and nine tenths below 302, in a spectrum that reaches 688. Half is carried by free paths of over 1.8 nm, in modes that hold 2.7% of the heat capacity. Half is carried by phonons that are faster than 2.9 km/s, and half by those that live longer than 0.57 ps. These medians follow whichever modes still carry the heat, so more scattering can raise them.", "By frequency, in steps of 100 cm⁻¹ from zero, the shares of the heat are 62, 24, 4, 2, 2 and 4%, with 2% above 600. By branch, counted from the lowest at each wavevector, the first 6 carry 22, 20, 18, 5, 6 and 9%, and the other 18 together 20%.", "These are the 8 modes with the largest shares of the heat on this mesh of 1,134 wavevectors, each with its number of equivalent wavevectors, its frequency, speed and lifetime, and their joint share: branch 3 at q = (0, 1/7, 1/9), ×4, 41 cm⁻¹, 5.2 km/s, 4.0 ps, 2.7%; branch 3 at q = (1/9, 1/7, 0), ×4, 41 cm⁻¹, 5.3 km/s, 2.1 ps, 1.4%; branch 3 at q = (0, 0, 1/9), ×2, 40 cm⁻¹, 5.3 km/s, 3.2 ps, 1.4%; branch 1 at q = (1/9, 1/7, −1/9), ×4, 20 cm⁻¹, 2.8 km/s, 6.7 ps, 1.3%; branch 3 at q = (0, 1/7, 0), ×2, 18 cm⁻¹, 3.0 km/s, 10 ps, 1.1%; branch 1 at q = (1/9, 1/7, 0), ×4, 19 cm⁻¹, 2.2 km/s, 8.8 ps, 1.1%; branch 3 at q = (1/9, 2/7, 0), ×4, 46 cm⁻¹, 4.6 km/s, 2.6 ps, 1.1%; branch 3 at q = (1/9, 0, 0), ×2, 40 cm⁻¹, 5.4 km/s, 1.9 ps, 0.9%. The modes nearest Γ also stand for the longer waves that the mesh misses, so their shares, and those of the lowest frequencies, depend on the mesh. The four-phonon rates are sampled at random, so the lifetime and share of a mode that is scattered mostly that way can be far off.", "It would be 63% higher without four-phonon scattering, the same with one isotope of each element, and the same by relaxation times, which treat every collision as resisting the flow. Tunnelling between modes gives 35% of it, or 0.49 W/(m K), which is left out of the shares of the heat above. Our own correction for the longest sound waves, which phono3py's mesh samples poorly, gives 5% of the conductivity. In grains of 100 nm, whose walls scatter every phonon, it is 1.34 W/(m K), or 96% as much. That includes 0.49 W/(m K) of tunnelling, which was calculated again with the walls' scattering added to the modes' widths. Of the heat in those grains, tunnelling aside, half is carried below 76 cm⁻¹ and nine tenths below 312, and the lowest three branches carry 58%. Tunnelling isn't calculated again for the mean values without four-phonon scattering and with one isotope of each element, but is held at 0.49 W/(m K).", "By the fitted force constants, the lowest optical mode at Γ is 86 cm⁻¹, with 100% of its kinetic energy on F (53% on F1 and 47% on F2); and the lowest mode of the waves that double the cell, at the zone-boundary point q = (1, 0, 0) ≡ (0, 1, 0), is 23 cm⁻¹, with 38% of its kinetic energy on In, 31% on Rh and 31% on F (19% on F2 and 12% on F1). Under 40 cm⁻¹ the fit can be off by tens of cm⁻¹, and can hide a weak instability. A mode can be low because its atoms are heavy, so these shares needn't show which atom is held most loosely.", "At 600 K its phonons are strongly damped. Heat then also shifts their frequencies, which is left out, and can change the value by a third or more.", "A separate calculation of its harmonic spectrum, by frozen waves, found no imaginary mode at its own wavevectors."]}, "run_times": {"this_property": ["Drawing of randomly displaced supercells: 1 s on 4 vCPUs (AMD EPYC).", "r²SCAN+rVV10 single point, 36 runs: from 6 s (24 atoms, 3×3×3 k-mesh) to 18 s (40 atoms, 12 k-points) on 16 vCPUs (Intel Xeon), summing to 5.5 min.", "r²SCAN+rVV10 single point, 146 runs: from 9 s (24 atoms, 2×2×2 k-mesh) to 33 s (40 atoms, 2×2×2 k-mesh) on 4 vCPUs (Intel Xeon), summing to 48 min.", "r²SCAN DFPT permittivity and Born charges with their ground state (8 atoms, 160 k-points, further k-points of its own for the field's response): 10 s on 16 vCPUs (Intel Xeon).", "phono3py and FourPhonon, phonon Boltzmann transport with three-phonon scattering and randomly sampled four-phonon processes, after a fit of force constants to given forces (8 atoms, 1,134 three-phonon q-points): 5.2 min on 16 vCPUs (AMD EPYC).", "Together these used 6.1 vCPU-hours."]}}